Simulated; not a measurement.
{"formula": "MnGaAlSe4", "space_group": "I-4", "property": "Raman spectrum", "method": {"name": "harmonic modes at Γ, from force constants by displacements in r²SCAN+rVV10, and Born charges and Raman tensors by perturbation theory in PBEsol, with Placzek's formula for a powder's areas at 532 nm and 300 K, off resonance", "program": "The DFT code, with our own scripts for the modes, their symmetries and their areas", "known_error": "In our tests on 11 magnets with a gap, ten of them with a U, half of 62 measured Raman lines were met within 1.2%, and nine in ten within 3.8%."}, "notes": ["Strongest means of largest area. Widths aren't calculated, and a narrow line may stand taller.", "At third order the DFT code takes a magnet only in a GGA without a U, whose gap is usually far too narrow, and the response may then be several times too large. So the lines' areas, the permittivity and any longitudinal frequency are unsettled, and nothing that rests on them counts as a value.", "Only a few kinds of bond are examined in naming a mode's motion, so it may also stretch others.", "The magnetic order has less symmetry than the atoms, and the modes are averaged over its domains, so any splitting that it causes is left out.", "Scattering by magnons is left out.", "The remaining notes are on the crystal's structure and ground state.", "Without a U, the gap in r²SCAN+rVV10 of a compound with moments on an open d shell can be several times too narrow.", "r²SCAN+rVV10 can choose the wrong magnetic order, or give one to a crystal that really has none."], "caution": "Some of these results are doubtful; see the notes after them.", "structure": {"cell": {"a": 5.668, "c": 10.735}, "sites": [["Mn", "2a", 0, 0, 0], ["Ga", "2b", 0, 0, 0.5], ["Al", "2c", 0, 0.5, 0.25], ["Se", "8g", 0.2343, 0.2471, 0.6352]], "relaxed_in": "r²SCAN+rVV10", "starting_structure": "a calculated one from the Open Quantum Materials Database"}, "values": {"lines_allowed_by_symmetry": 13, "strongest_line_cm-1": null, "strongest_line_percent_of_area": null, "strongest_line_efficiency_1e-9_per_cm_per_sr": null, "total_efficiency_1e-9_per_cm_per_sr": null, "lines": [{"frequency_cm-1": 78, "symmetry": "E", "area_percent_of_strongest": null, "kinetic_energy_and_motion": "Se 74%, Mn 18%"}, {"frequency_cm-1": 92, "symmetry": "B", "area_percent_of_strongest": null, "kinetic_energy_and_motion": "Se 40%, Mn 34%, Ga 26%"}, {"frequency_cm-1": 112, "symmetry": "E", "area_percent_of_strongest": null, "kinetic_energy_and_motion": "Se 59%, Ga 25%"}, {"frequency_cm-1": 132, "symmetry": "B", "area_percent_of_strongest": null, "kinetic_energy_and_motion": "Se 86%"}, {"frequency_cm-1": 136, "symmetry": "A", "area_percent_of_strongest": null, "kinetic_energy_and_motion": "Se 100%"}, {"frequency_cm-1": 180, "symmetry": "A", "area_percent_of_strongest": null, "kinetic_energy_and_motion": "Se 100%"}, {"frequency_cm-1": 208, "symmetry": "A", "area_percent_of_strongest": null, "kinetic_energy_and_motion": "Se 100%"}, {"frequency_cm-1": 214, "symmetry": "E", "area_percent_of_strongest": null, "kinetic_energy_and_motion": "Mn 62%, Se 35%"}, {"frequency_cm-1": 228, "symmetry": "B", "area_percent_of_strongest": null, "kinetic_energy_and_motion": "Mn 51%, Se 43%"}, {"frequency_cm-1": 238, "symmetry": "E", "area_percent_of_strongest": null, "kinetic_energy_and_motion": "Ga 51%, Se 48%; stretches Ga–Se"}, {"frequency_cm-1": 251, "symmetry": "B", "area_percent_of_strongest": null, "kinetic_energy_and_motion": "Ga 51%, Se 49%; stretches Ga–Se"}, {"frequency_cm-1": 323, "symmetry": "B", "area_percent_of_strongest": null, "kinetic_energy_and_motion": "Al 81%, Se 15%; stretches Al–Se"}, {"frequency_cm-1": 365, "symmetry": "E", "area_percent_of_strongest": null, "kinetic_energy_and_motion": "Al 83%, Se 16%; stretches Al–Se"}], "optical_modes_by_where_symmetry_allows_them": {"Raman": "3A", "Raman and infrared": "5B + 5E"}, "mean_electronic_permittivity_in_PBEsol": null}, "ground_state": {"method": "r²SCAN+rVV10", "program": "dft", "energy_above_hull_meV_per_atom": 0, "magnetic_order": "antiferromagnetic"}, "notes_on_the_results": {"notes": ["By the unsettled areas, the line of largest area, at 180 cm⁻¹ and of symmetry A, has an efficiency of 3958 × 10⁻⁹ per cm and steradian, and 48% of the area of all the transverse lines. Together, they have 8310 × 10⁻⁹ per cm and steradian.", "In the vibration at 180 cm⁻¹, with the largest move of an atom taken as 0.1 Å, the first-order changes of length include +0.04 Å for Al–Se (2.40 Å long), +0.06 Å for Ga–Se (2.41 Å long) and −0.09 Å for Mn–Se (2.54 Å long).", "With a least direct gap of only 1.54 eV in PBEsol, the Raman strengths are rough, and in our test a gap of 1.2 eV gave ZnO the wrong strongest line. They grow fast as a gap narrows, so any error in the gap shows in them, and a laser of 2.33 eV that is near the real gap, or above it, gives other strengths, by resonance.", "Polar modes are given at their transverse frequencies, with only the Raman area that is scattered within about 15 cm⁻¹ of those. Their longitudinal and oblique waves scatter at other frequencies, up to 380 cm⁻¹, and are left out of the lines, the total and the shares.", "A separate calculation of its harmonic spectrum, by frozen waves, found no imaginary mode at its own wavevectors."]}, "run_times": {"this_property": ["r²SCAN+rVV10 finite-difference Γ-point phonons with their ground state (14 atoms, 60 k-points, spin-polarised): 9.4 min on 16 vCPUs (AMD EPYC).", "PBEsol single point, 2 runs (14 atoms, 32 k-points, spin-polarised): 28 to 30 s each on 4 vCPUs (Intel Xeon).", "PBEsol single point, 2 runs (14 atoms, spin-polarised): 13 s (60 k-points) and 14 s (126 k-points) on 16 vCPUs.", "PBEsol DFPT Raman tensors and χ⁽²⁾ with their ground state (14 atoms, 48 k-points, 480-point k-mesh for the field's response in a reduced basis, spin-polarised): 2.7 h on 32 vCPUs (Intel Xeon).", "PBEsol DFPT permittivity and Born charges with their ground state (14 atoms, 60 k-points, further k-points of its own for the field's response, spin-polarised): 89 s on 16 vCPUs (Intel Xeon).", "PBEsol single point with band energies, 3 runs (14 atoms, 126 k-points, spin-polarised): from 27 s (bands at 15 k-points) to 47 s (bands at 96 k-points) on 16 vCPUs, summing to 1.8 min.", "Together these used 90 vCPU-hours."]}}